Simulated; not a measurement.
{"formula": "K2SnP2", "space_group": "Ibam", "property": "orbital make-up of the electronic states", "method": {"name": "r²SCAN+rVV10, with Löwdin's projections of the states", "program": "our DFT code", "known_error": "In our tests on 61 crystals, our DFT code and VASP agreed within 0.05 eV on a centre and 1 point on a share nine times in ten, but another choice of orbitals often changes a share by 10 to 60% of itself, and typically moves a centre by 0.1 eV, or by 0.3 for an early metal's d and 0.7 for a metal's p."}, "notes": ["Our DFT code projects the states on free atoms' orbitals, made orthogonal by Löwdin's method, and our own script averages over energy, so counts and shares are approximate.", "A shell's centre is the mean energy of the middle 80% of its filled states, over all its element's atoms, and its marks are the means around their 10% and 90% points. Its count includes its share of the bonds, so a formally empty shell has one too.", "Energies are from the valence-band top, and states are counted down to −17 eV. A shell may have gaps between its marks, so its centre is a mean and needn't be a level. Weight in a distant band can pull a mark far out, and the centre too.", "The shares of the highest filled and the lowest empty state are means over any states that are degenerate with them. Those within 0.3 eV can differ, since a flatter band nearby can outweigh that state.", "The rest of the states lies in shells that aren't named, such as most elements' outer s, or in no orbital, as between the atoms. Most metals' empty p shells aren't projected on, so their neighbours' counts and shares take in part of that weight.", "These states are calculated without spin–orbit coupling, which would split Sn 5p.", "The remaining notes are on the crystal's structure and ground state.", "The gap in r²SCAN+rVV10 is typically 20 to 30% too narrow, by our tests."], "structure": {"cell": {"a": 7.075, "b": 13.072, "c": 6.672}, "sites": [["K", "8j", 0.1538, 0.3537, 0], ["Sn", "4a", 0, 0, 0.25], ["P", "8j", 0.1885, 0.1044, 0]], "relaxed_in": "r²SCAN+rVV10", "starting_structure": "a calculated one, made by putting other elements into a structure from the Materials Project or the Crystallography Open Database and relaxing it with the learned potential PET-OMat"}, "values": {"filled_shells": {"K 3p": {"electrons_per_atom": 6.0, "centre_eV": -14.24, "lower_mark_eV": -14.3, "upper_mark_eV": -14.1}, "Sn 5s": {"electrons_per_atom": 1.2, "centre_eV": -7.76, "lower_mark_eV": -11.5, "upper_mark_eV": -4.9}, "Sn 5p": {"electrons_per_atom": 2.3, "centre_eV": null, "lower_mark_eV": null, "upper_mark_eV": -1.5}, "P 3p": {"electrons_per_atom": 4.2, "centre_eV": -1.52, "lower_mark_eV": -4.4, "upper_mark_eV": -0.3}}, "shares_within_0.3_eV_of_the_valence_band_top_percent": {"P 3p": 96, "the rest": 4}, "shares_within_0.3_eV_of_the_conduction_band_bottom_percent": {"P 3p": 42, "Sn 5s": 27, "Sn 5p": 4, "the rest": 27}, "shares_of_the_highest_filled_state_percent": {"P 3p": 98, "the rest": 2}, "shares_of_the_lowest_empty_state_percent": {"P 3p": 38, "Sn 5s": 26, "Sn 5p": 5, "the rest": 31}}, "ground_state": {"method": "r²SCAN+rVV10", "program": "our DFT code", "energy_above_hull_meV_per_atom": 37, "magnetic_order": "none"}, "notes_on_the_results": {"notes": ["Part of Sn 5p lies far down, among the s bands, which pull its lower mark down to −10.0 eV, and can pull its centre too, which comes out at −4.43 eV, so neither is given as a value.", "The highest energy at which K 3p holds most of the states is −14.12 eV, and the next band begins 2.40 eV above that."]}, "run_times": {"this_property": ["Our DFT code, r²SCAN+rVV10 single point with density of states (10 atoms, 5×5×5 k-mesh, 10×10×10 k-mesh for the density of states): 30 s on 16 vCPUs (Intel Xeon)."]}}